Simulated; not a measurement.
{"formula": "Ba2SeS", "space_group": "R-3m", "property": "lattice thermal conductivity", "of": {"temperature_K": 600}, "method": {"name": "the phonons' Boltzmann equation with three-phonon, four-phonon and isotope scattering, and wave-like tunnelling between branches, on forces from r²SCAN+rVV10", "program": "The DFT code, phono3py 4.13 and FourPhonon 1.3, with our own scripts for the force constants", "known_error": "In our test of r²SCAN near 300 K on 7 crystals with such strongly damped phonons, it was typically a factor of 1.4 from the measured value, and mostly too low."}, "notes": ["Se and S are ordered here on sites with like surroundings, over which a real sample may mix them at random. The conductivity is the ordered model's. Scattering by disorder is left out, so the disordered alloy's may be several times lower, above all where it mixes unlike masses.", "The conductivity is a mean over directions, for the perfect lattice as it is at 0 K, whether or not that survives to this temperature.", "The force constants were fitted to the forces in 108 randomly displaced supercells, with Born charges found by perturbation theory with r²SCAN.", "The strongest bonds set the cubic forces' share, which says little of a loosely held atom.", "The carriers' medians are weighted by the heat that each mode carries, and that of the free path needn't be the product of the other two. These medians follow whichever modes still carry the heat, so more scattering can raise them.", "Branches are counted from the lowest at each wavevector.", "The phonons' mesh has 3,249 wavevectors, and a listed mode's share of the heat is that of all its equivalent wavevectors together. The modes nearest Γ also stand for the longer waves that the mesh misses, so their shares, and those of the lowest frequencies, depend on the mesh. The four-phonon rates are sampled at random, so the lifetime and share of a mode that is scattered mostly that way can be far off.", "Tunnelling between branches is in the conductivity, and is left out of the shares of the heat and of the medians.", "Wavevectors q are in the reciprocal axes of the conventional cell.", "The remaining notes are on the crystal's structure and ground state.", "The gap in r²SCAN+rVV10 is typically 20 to 30% too narrow, by our tests."], "caution": "Some of these results are doubtful; see the notes after them.", "structure": {"cell": {"a": 4.595, "c": 22.526}, "sites": [["Ba", "6c", 0, 0, 0.2473], ["Se", "3a", 0, 0, 0], ["S", "3b", 0, 0, 0.5]], "relaxed_in": "r²SCAN+rVV10", "starting_structure": "a calculated one from the Alexandria database"}, "values": {"conductivity_W_per_m_K": 2.5, "conductivity_by_axis_W_per_m_K": {"a": 2.4, "b": 2.4, "c": 2.6}, "isotopically_pure_conductivity_W_per_m_K": 2.5, "conductivity_in_100_nm_grains_W_per_m_K": 1.9, "frequency_below_which_heat_is_carried_in_100_nm_grains_cm-1": {"50%": 57, "90%": 96}, "percent_of_heat_by_the_lowest_three_branches_in_100_nm_grains": 76, "lattice_thermal_diffusivity_mm2_per_s": 2.1, "isochoric_heat_capacity_MJ_per_m3_K": 1.2, "heat_carriers": {"median_free_path_nm": 16, "median_speed_km_per_s": 1.9, "median_lifetime_ps": 8.2, "percent_of_heat_capacity_that_carries_half_the_heat": 3.4}, "frequency_below_which_heat_is_carried_cm-1": {"50%": 50, "90%": 91}, "percent_of_heat_by_frequency_cm-1": {"0 to 20": 16, "20 to 40": 22, "40 to 60": 26, "60 to 80": 21, "80 to 100": 8, "100 to 120": 4, "over 120": 2}, "percent_of_heat_by_branch": {"1": 39, "2": 22, "3": 20, "4": 5, "5": 7, "6": 4, "7 to 12": 3}, "modes_that_carry_the_most_heat": [{"branch": 3, "at": "q = (0, 0, 1/3)", "equivalent_wavevectors": 2, "frequency_cm-1": 19, "speed_km_per_s": 3.7, "lifetime_ps": 120, "percent_of_heat": 2.9}, {"branch": 1, "at": "q = (1/19, 1/19, 0)", "equivalent_wavevectors": 6, "frequency_cm-1": 15, "speed_km_per_s": 1.9, "lifetime_ps": 200, "percent_of_heat": 2.4}, {"branch": 1, "at": "q = (1/19, 1/19, 2/3)", "equivalent_wavevectors": 12, "frequency_cm-1": 24, "speed_km_per_s": 1.8, "lifetime_ps": 100, "percent_of_heat": 1.9}, {"branch": 1, "at": "q = (0, 1/19, 1/3)", "equivalent_wavevectors": 6, "frequency_cm-1": 13, "speed_km_per_s": 2.1, "lifetime_ps": 110, "percent_of_heat": 1.8}, {"branch": 3, "at": "q = (1/19, 0, 0)", "equivalent_wavevectors": 6, "frequency_cm-1": 18, "speed_km_per_s": 4.2, "lifetime_ps": 25, "percent_of_heat": 1.8}, {"branch": 2, "at": "q = (1/19, 0, 1/3)", "equivalent_wavevectors": 6, "frequency_cm-1": 13, "speed_km_per_s": 2.2, "lifetime_ps": 78, "percent_of_heat": 1.5}, {"branch": 1, "at": "q = (1/19, 0, 1/3)", "equivalent_wavevectors": 6, "frequency_cm-1": 13, "speed_km_per_s": 2.0, "lifetime_ps": 73, "percent_of_heat": 1.1}, {"branch": 1, "at": "q = (2/19, 1/19, 1/3)", "equivalent_wavevectors": 12, "frequency_cm-1": 24, "speed_km_per_s": 1.9, "lifetime_ps": 57, "percent_of_heat": 1.1}], "heat_capacity_weighted_anharmonic_linewidth_percent_of_frequency": 4.1, "that_linewidth_without_four_phonon_scattering_percent": 2.5, "cubic_forces_at_classical_thermal_displacements_percent_of_harmonic": 27, "four_phonon_percent_of_heat_carrying_phonons_scattering": 16, "tunnelling_percent_of_conductivity": 5}, "ground_state": {"method": "r²SCAN+rVV10", "program": "dft", "energy_above_hull_meV_per_atom": 4, "magnetic_order": "none"}, "notes_on_the_results": {"notes": ["The conductivity would be 22% higher without four-phonon scattering, and 2% lower in the relaxation-time approximation.", "Our own correction for the longest sound waves, which phono3py's mesh samples poorly, gives 6% of the conductivity.", "The grains' walls are taken to scatter every phonon. The conductivity in grains includes 0.12 W/(m K) of tunnelling, which was calculated again with the walls' scattering added to the modes' widths.", "Tunnelling isn't calculated again for the mean values without four-phonon scattering and with one isotope of each element, but is held at 0.12 W/(m K).", "By the fitted force constants, the lowest optical mode at Γ is 75 cm⁻¹, moving the atoms mostly perpendicular to c, with 100% of its kinetic energy on Ba; and the lowest mode of the waves that double the cell, at q = (0, 0, 3/2), is 51 cm⁻¹, moving the atoms mostly perpendicular to c, with 75% of its kinetic energy on Ba and 25% on Se. A mode can be low because its atoms are heavy, so these shares needn't show which atom is held most loosely.", "At 600 K its phonons are strongly damped. Heat then also shifts their frequencies, which is left out, and can change the value by a third or more.", "A separate calculation of its harmonic spectrum, by frozen waves, found no imaginary mode at its own wavevectors."]}, "run_times": {"this_property": ["Drawing of randomly displaced supercells: 1 s on 4 vCPUs (Intel Xeon).", "r²SCAN+rVV10 single point, 60 runs: from 10 s (16 atoms, 2×2×2 k-mesh) to 32 s (24 atoms, 8 k-points) on 4 vCPUs (AMD EPYC), summing to 18 min.", "r²SCAN+rVV10 single point, 52 runs: from 4 s (28 atoms, 2×2×2 k-mesh) to 18 s (32 atoms, 18 k-points) on 16 vCPUs (AMD EPYC), summing to 8.5 min.", "r²SCAN DFPT permittivity and Born charges with their ground state (4 atoms, 108 k-points, further k-points of its own for the field's response): 26 s on 4 vCPUs (AMD EPYC).", "phono3py and FourPhonon, phonon Boltzmann transport with three-phonon scattering and randomly sampled four-phonon processes, after a fit of force constants to given forces (4 atoms, 3,249 three-phonon q-points): 2.3 min on 16 vCPUs (AMD EPYC).", "Together these used 4.1 vCPU-hours."]}}